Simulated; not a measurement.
{"capacitor": "A film of wurtzite Al₀.₇₅Y₀.₂₅N (0001), 8 cation planes thick, at the polar bulk's lattice, between C-ended TaC(111) electrodes", "model": "It's a periodic stack at 0 K, which starts as one domain with abrupt, coherent interfaces, though the search may move their outermost anions. One slab of the electrode joins the film's top to the next image's bottom, which shorts the capacitor. The cell's area is 37.3 Å², each plane has 4 of the film's cations, and the electrodes are strained onto it. The alloy is one ordered arrangement, with the same composition in every layer, and its rarer cations in zigzag chains of neighbours across the film, so its gap can differ from a random alloy's. Unless a change is named, the film starts stoichiometric, in whole bilayers. Polarisation is counted from the flat, layered form's, so it points to the metal-polar face.", "method": "Plane-wave PAW DFT in VASP 6.6.1 at 520 eV, with 4 irreducible k-points, Gaussian smearing of 0.15 eV and no spin. For each face the learned potential PET-MAD proposed structures, from a basin-hopping search of the registry and the outermost atoms' places, at one orientation of the electrode. Where it found several low ones, they were ranked by three DFT steps each, in a film of 6 cation planes whose middle was held as in the bulk. The whole stack's atoms and its third cell vector were then relaxed in r²SCAN+rVV10, with PET-MAD proposing the steps. Every other method is a single point on that structure. A barrier is the distance from the Fermi level to the film's band edge, extrapolated to its outermost cations along the straight line of the electrostatic potential at its middle's atoms, whose slope is the field. In a polar (001) fluorite that line is fitted with a tail from each face, which falls to 31% a plane, so its field is the one that the middle would have without the faces' distortions. r²SCAN+rVV10's edges are those of a crystal that repeats the film's middle, on a Γ-centred mesh and without spin–orbit coupling. Each other method's edges are those, moved by its difference from r²SCAN+rVV10 in the bulk. r²SCAN+rVV10, PBEsol, LDA and RPBE, whose gaps are too small, are each self-consistent in the whole stack, as is TASK, whose gap is wider. The values with HSE06's edges keep r²SCAN+rVV10's potential and Fermi level in the stack. The polarisation is the Berry phase of the crystal that repeats the middle, and the displacement field adds the electrons' response to the film's field, by PBEsol's optical permittivity. A layer's offset is null where it lacks a fifth or more of the bulk's anions. A contact is a pair within 1.2 times the sum of its covalent radii, and isn't a bond where anions lie between two metals.", "known_errors": "These ideal interfaces miss our marks against measured ones, which are rough, oxidised and full of defects. Our 52 barriers with HSE06's edges are a mean of 0.6 eV (28%) off, counting three that we couldn't calculate as wholly wrong, and their changes between electrodes 0.47 eV (94%), with 71% of signs right. In GaN the Fermi level always came out too near the valence band, by up to 1.2 eV. In our own tests, HSE06 in the whole stack differed from its edges alone by a mean of 0.15 eV, and by up to 0.7 (25%). An electrode twice as thick moved two stacks' barriers by up to 0.07 eV (3%), and Quantum ESPRESSO matched VASP's PBEsol barriers to a mean of 0.01 eV (under 1%). The barriers' changes on switching also miss our mark. Eight are a mean of 0.7 eV (130%) from measured ones, which is worse than guessing no change. SrRuO₃'s screening length on BaTiO₃ is 2.1 and 3.4 times two measured ones. An electrode twice as thick moved two stacks' changes by 0.05 eV (14 and 10%). Faces of nearly the same energy can have very different barriers, and the search can miss a lower one. Between HfO₂, Hf₀.₅Zr₀.₅O₂ and ZrO₂ on one electrode, beyond the usual shift between those films, 30% of the barriers differed by over 0.25 eV (14% of their mean), and the worst by 2.5 eV, which can reverse the change on switching. So such a difference may come from the face that was found, and not from the film or electrode.", "numerical_checks": "The relaxation took 9 DFT points, and left a largest force of 0.029 eV/Å. A single point with spin ended with no moment over 0.05 µB. A finer k-mesh moves PBEsol's barriers by up to 0.034 eV (1.2% of its gap), and the voltage across the film from 0.829 to 0.824 V (by 1%).", "doubts": ["The electrode is strained by up to 6.2%."], "the_film's_bulk": {"lattice": "stress-free", "atoms_in_its_cell": 16, "that_cell's_r²SCAN+rVV10_edges_A": [6.498, 6.688, 5.12], "angles_deg": [90.0, 90.0, 121.0], "gaps_eV": {"r²SCAN+rVV10": 3.31, "PBEsol": 2.75, "LDA": 2.81, "RPBE": 2.88, "TASK": 4.33, "HSE06": 4.06}, "the_polar_phase's_r²SCAN+rVV10_polarisation_across_the_film_uC_per_cm2": 114.9, "its_PBEsol_optical_permittivity": 5.39}, "the_electrodes": {"crystal": "rock-salt TaC", "face": "C-ended TaC(111)", "r²SCAN+rVV10_bulk_a_b_c_A": [4.454, 4.454, 4.454], "principal_strains_to_fit_the_film_percent": [6.2, 2.1], "atomic_planes": 7, "atoms_in_its_first_plane": {"C": 4}}, "on_switching": {"about": "The downward state is the upward one inverted. Each polarity has its own lowest interfaces, so these include any change in their bonding or registry, which a real electrode may not follow. The effective screening length is ε₀ times the barrier's change over the displacement field's, and is negative where that bonding outweighs the imperfect screening.", "either_electrode": {"electron_barrier_with_the_polarisation_pointing_away_less_towards_it_eV": {"r²SCAN+rVV10": -0.93, "PBEsol": -0.83, "LDA": -0.82, "RPBE": -0.85, "TASK": -1.06, "the_methods_agree_in_sign": "yes", "PBEsol_on_a_finer_k-mesh": -0.82}, "r²SCAN+rVV10_effective_screening_length_A": -0.034}}, "polarised_upwards": {"outcome": "It stays polar, with 104% of the bulk's polarisation across its middle.", "between_the_outermost_cation_planes_A": 18.09, "barriers_at_the_bottom_and_top_eV": {"HSE06's edges on r²SCAN+rVV10's line-up": {"for_electrons": [1.28, 2.21], "for_holes": [2.75, 1.82]}, "r²SCAN+rVV10": {"for_electrons": [1.19, 2.12], "for_holes": [2.1, 1.17]}, "PBEsol": {"for_electrons": [0.87, 1.7], "for_holes": [1.85, 1.02]}, "LDA": {"for_electrons": [0.94, 1.76], "for_holes": [1.84, 1.02]}, "RPBE": {"for_electrons": [0.95, 1.8], "for_holes": [1.9, 1.05]}, "TASK": {"for_electrons": [1.9, 2.96], "for_holes": [2.4, 1.34]}, "PBEsol_on_a_finer_k-mesh": {"for_electrons": [0.84, 1.66], "for_holes": [1.88, 1.06]}}, "upward_field_in_the_film_MV_per_cm": {"r²SCAN+rVV10": 5.1, "PBEsol": 4.6, "LDA": 4.5, "RPBE": 4.7, "TASK": 5.9}, "r²SCAN+rVV10_in_the_middle": {"upward_polarisation_of_its_structure_at_no_field_uC_per_cm2": 119.3, "upward_displacement_field_uC_per_cm2": 121.8, "strain_across_the_film_percent": 0.4}, "r²SCAN+rVV10_cation_planes_from_the_bottom": {"height_A": [0.0, 2.67, 5.25, 7.82, 10.39, 12.96, 15.52, 18.09], "cations'_offset_above_their_layer's_anions_A": [0.48, 0.62, 0.6, 0.59, 0.59, 0.6, 0.58, 0.61], "that_offset_in_the_bulk_A": [0.57, 0.57, 0.57, 0.57, 0.57, 0.57, 0.57, 0.57], "states_at_the_Fermi_level_per_eV_and_cation": [0.032, 0.0015, 0.00012, 1.8e-05, 5e-05, 0.00026, 0.0019, 0.0083], "cations'_mean_Bader_charge_e": [2.26, 2.27, 2.28, 2.28, 2.28, 2.28, 2.28, 2.26]}, "r²SCAN+rVV10_interfaces": {"bottom": {"outermost_cations_to_the_electrode's_first_plane_A": 1.91, "that_plane's_buckling_A": 0.14, "outermost_non-metals'_heights_beyond_those_cations_A": {"N": [0.38, 0.48, 0.48, 0.58]}, "contacts_from_the_film_to_the_electrode": [{"pair": "N–C", "per_nm2": 10.7, "shortest_and_mean_A": [1.43, 1.45]}, {"pair": "Y–C", "per_nm2": 8.1, "shortest_and_mean_A": [2.43, 2.44]}, {"pair": "Y–Ta", "per_nm2": 8.1, "shortest_and_mean_A": [3.33, 3.34]}], "Bader_charge_of_the_electrode's_nearer_half_e_per_nm2": 1.58, "outermost_non-metals'_mean_Bader_charges_e": {"N": -1.83}, "search": "PET-MAD relaxed 192 structures, and DFT tried 2. In J/m² over the chosen one they had 0.00, 0.17 in r²SCAN+rVV10, roughly, and 0.00, 0.24 on PET-MAD."}, "top": {"outermost_cations_to_the_electrode's_first_plane_A": 2.11, "that_plane's_buckling_A": 0.21, "outermost_non-metals'_heights_beyond_those_cations_A": {"N": [-0.68, -0.68, -0.63, -0.42]}, "contacts_from_the_film_to_the_electrode": [{"pair": "Al–C", "per_nm2": 8.1, "shortest_and_mean_A": [2.04, 2.05]}, {"pair": "Y–C", "per_nm2": 2.7, "shortest_and_mean_A": [2.32, 2.32]}, {"pair": "Y–Ta", "per_nm2": 8.1, "shortest_and_mean_A": [3.57, 3.66]}], "Bader_charge_of_the_electrode's_nearer_half_e_per_nm2": -6.04, "outermost_non-metals'_mean_Bader_charges_e": {"N": -2.26}, "search": "PET-MAD relaxed 192 structures, and DFT tried 3. In J/m² over the chosen one they had 0.00, 0.28, 0.32 in r²SCAN+rVV10, roughly, and 0.00, 0.04, 0.07 on PET-MAD."}}, "r²SCAN+rVV10_structure": {"formula": "Y8N32Al24C16Ta12", "cell_A": [[6.498, 0.0, 0.0], [-3.441, 5.734, 0.0], [-0.165, 1.921, 29.499]], "only_these_atoms_are_printed": "those from 0.7 Å inside the outermost cations' planes to 3.7 Å outside", "atoms_x_y_z_A": "Ta -0.22 3.82 -3.25; Ta 4.93 0.93 -3.23; Ta 3.03 3.84 -3.20; Ta 1.70 0.95 -3.19; C 1.49 4.74 -1.99; C -1.73 4.72 -1.93; C -0.24 1.96 -1.89; C 2.99 1.87 -1.85; N 1.22 4.66 -0.58; N -0.10 2.21 -0.48; N -1.56 4.61 -0.48; Y 0.03 0.02 -0.45; N 3.16 1.91 -0.38; Al -0.16 5.69 0.13; Al 1.50 2.95 0.13; Al -1.72 2.88 0.20; N 0.03 5.61 17.41; N 1.51 3.14 17.41; N 4.74 2.86 17.46; N 2.94 5.67 17.67; Y 1.69 1.03 18.03; Al -0.12 3.84 18.05; Al 4.86 0.93 18.14; Al 3.09 3.88 18.14; C -0.21 3.80 20.13; C 4.75 0.94 20.17; C 3.04 3.78 20.17; C 1.51 0.93 20.34; Ta 1.46 4.76 21.12; Ta -0.11 1.91 21.15; Ta -1.78 4.75 21.16; Ta 3.17 1.90 21.16"}}, "run_times": ["r²SCAN+rVV10 relaxation of the film's bulk crystal in VASP (16 atoms): 2,706 s on 32 vCPUs (AMD EPYC).", "r²SCAN+rVV10, PBEsol, LDA, RPBE, TASK band edges of the film's bulk crystal in VASP (16 atoms): 97 s on 32 vCPUs (AMD EPYC).", "HSE06 band edges of the film's bulk crystal in VASP (16 atoms): 1,604 s on 32 vCPUs (AMD EPYC).", "r²SCAN+rVV10 Berry phases and PBEsol optical permittivity of the film's bulk crystal in VASP (16 atoms): 732 s on 32 vCPUs (AMD EPYC).", "r²SCAN+rVV10 relaxation of an electrode's bulk crystal in VASP (8 atoms): 668 s on 16 vCPUs (AMD EPYC).", "search for an interface's structure with the learned potential PET-MAD, 2 runs (60 atoms): 318 to 327 s each on 32 vCPUs (AMD EPYC, Intel Xeon).", "first relaxation of a capacitor with the learned potential PET-MAD, 5 runs (76 to 92 atoms): 19 to 25 s each on 8 vCPUs (AMD EPYC).", "r²SCAN+rVV10 relaxation of a capacitor in VASP, with steps from PET-MAD, 5 runs (76 to 92 atoms): 770 to 1,372 s each on 32 vCPUs (AMD EPYC, Intel Xeon).", "r²SCAN+rVV10 single point of a capacitor in VASP, with Bader charges by critic2 (92 atoms): 292 s on 32 vCPUs (AMD EPYC).", "PBEsol, LDA, RPBE single points of a capacitor in VASP (92 atoms): 427 s on 32 vCPUs (AMD EPYC).", "PBEsol single point of a capacitor in VASP (92 atoms): 366 s on 32 vCPUs (AMD EPYC).", "r²SCAN+rVV10 single point of a capacitor with spin in VASP (92 atoms): 900 s on 32 vCPUs (AMD EPYC).", "TASK single point of a capacitor in VASP (92 atoms): 440 s on 32 vCPUs (AMD EPYC).", "r²SCAN+rVV10 band edges and Berry phase of a crystal that repeats the film's middle in VASP (16 atoms): 124 s on 32 vCPUs (Intel Xeon)."]}